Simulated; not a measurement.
{"formula": "Rh2GeP", "space_group": "P2_1/c", "property": "optical response and colour of a metal", "method": {"name": "r²SCAN", "program": "dft", "known_error": "In our tests on 21 metals, its reflectance near 633 nm missed the measured one by 4 percentage points in the median, but by 19 to 28 in copper, TiN and AuAl₂, and in an earlier test by 38 in VN."}, "notes": ["The spectrum is that of independent particles, without local fields or spin–orbit coupling. The free electrons' damping isn't calculated, but taken as 0.1 eV. The transitions between bands are smeared by 0.1 eV, and their lifetimes, which would smooth peaks and dips, are left out.", "A reflectance is a flat surface's at normal incidence, and the colour is that of its mirror reflection in daylight. They and ε are means over polarisations. The film is free-standing and has that mean ε, and the sunlight is AM1.5G. The sphere is far smaller than the wavelength, and a value for a range is a mean over photon energy.", "The lowest plasmon is taken as the first energy at which ε₁ rises through zero with an ε₂ under 2, or under 5 if that zero is sharp. The strongest peak of energy loss can lie far higher. Over 8 eV ε₁ often grazes zero, so the plasmon can be many eV wide, and another zero could have counted. Its energy hasn't been tested against measurement."], "structure": {"cell": {"a": 6.994, "b": 6.052, "c": 5.456, "beta": 89.95}, "sites": [["Rh", "4e", 0.1062, 0.2055, 0.5025], ["Rh", "4e", 0.3506, 0.6996, 0.9982], ["Ge", "4e", 0.3811, 0.0921, 0.1925], ["P", "4e", 0.1277, 0.5688, 0.3109]], "relaxed_in": "r²SCAN", "starting_structure": "a calculated one from the Alexandria database"}, "values": {"unscreened_plasma_energy_of_free_electrons_eV": 2.85, "least_unscreened_plasma_energy_over_polarisations_eV": 2.16, "polarisation_of_plasmon_and_onset": "in the direction in which the crystal conducts best", "lowest_plasmon_eV": 20.6, "interband_onset_eV": null, "reflectance_percent": {"450 nm": 49, "550 nm": 52, "633 nm": 52, "650 nm": 52}, "permittivity_at_633_nm": {"ε1": 16, "ε2": 23}, "interband_ε2": {"0.5 eV": 14, "0.75 eV": 17, "1 eV": 11, "1.25 eV": 12, "1.5 eV": 14, "2 eV": 23, "3 eV": 16, "5 eV": 12}, "colour_CIELAB": {"L*": 77, "a*": -1, "b*": 3, "C*": 3}, "sunlight_absorbed_by_an_opaque_piece_percent": 51, "daylight_through_a_10_nm_film_percent": 19, "width_of_hyperbolic_range_eV": 0.0, "absorption_of_a_small_sphere_in_water_um2_per_um3": {"400 to 700 nm": 9.9, "700 to 1350 nm": 2.8}, "mean_interband_ε2_from_800_to_2500_nm": 14}, "ground_state": {"method": "r²SCAN", "program": "dft", "energy_above_hull_meV_per_atom": 0, "magnetic_order": "none"}, "notes_on_the_results": {"notes": ["The free electrons' plasma energy is 2.85 eV (3.7 along a, 2.5 along b and 2.2 along c). The plasmon is given for light polarised in the direction in which the crystal conducts best. That polarisation's ε₁ first rises through zero at 0.50 eV, but with an ε₂ of 39 that is too damped to count as a plasmon. The lowest zero that is sharp, or has little loss, is the plasmon at 20.60 eV.", "Up to 8 eV, the mean ε₂ of the transitions between bands has local peaks of 22 at 0.6 eV and 24 at 2.0 eV. For light polarised in the direction in which the crystal conducts best, the ε₂ of the transitions between bands is already over 1 at 0.3 eV, the lowest energy that is looked at, so no onset is given. A clear window, in which it stays under 1 just above the plasmon, is looked for only where the plasmon lies under 5 eV.", "At 633 nm, by axis, ε is 8.1 + 30i nearly perpendicular to the bc plane, 16 + 28i along b and 23 + 12i at 3° from c. Depending on the polarisation, the reflectance runs from 46 to 57%, a contrast of 11 points.", "The absorption of a small sphere of it in water has no strong, clear peak between 0.5 and 5 eV, but rises to 36 μm² per μm³ by 5 eV. The sphere's plasmon needs ε₁ near −3.5 and a small ε₂.", "From 5.38 eV to 6.25 eV, ε₁ is negative for one polarisation and positive for another, and that is the widest of several such stretches. But to count as hyperbolic it has to be larger in size than ε₂ in both, and no such range is 0.05 eV wide. Within that stretch it comes nearest at 5.63 eV, where ε is −1.1 + 12i nearly perpendicular to the ab plane and 1.1 + 12i along b."]}, "run_times": {"this_property": ["r²SCAN single point with independent-particle optics (16 atoms, 256 k-points, 218 bands, k·p interpolation between the k-points): 1.7 min on 16 vCPUs (AMD EPYC)."]}}